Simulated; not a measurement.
{"formula": "W2CoRh", "space_group": "I4/mmm", "property": "magnetic ground state among collinear orders", "method": {"name": "r²SCAN", "program": "dft", "known_error": "On metals of V to Ni other than oxides and halides in our tests, it told rightly whether a magnet has a net moment or is an antiferromagnet in 82 of 96, made strong magnets' net moments 14% too large on average, and gave moments to 13 of 22 that have no magnetic order. Its competing phases and elements may have used any of our builds. Put on one zero, their energies agreed within 0.13 meV per atom in nine of ten, but about one magnetic run in fifty ended in another state."}, "notes": ["The moments are spins alone, and a site's is that within a sphere whose radius is about 0.4 of its atom's shortest bond.", "The values with spin–orbit coupling rest on a further run, with no atom moved and the spins started along c. All the others leave it out.", "r²SCAN puts the magnetic metals Cr, Fe and Co too low in energy beside many of their compounds, so one that has been made can seem unstable, most of all where that element is among its competing phases.", "Plain r²SCAN's moments in the antiferromagnetic metals that we tested were about right where the measured ones are large, but 1 to 2 μB too high where those are about 2 μB or less. Plain r²SCAN also gives moments, small or large, to many metals that have no magnetic order."], "caution": "Some of these results are doubtful; see the notes after them.", "values": {"magnetic_order": "antiferromagnetic", "kind_of_order_is_decided_in_this_method": true, "net_moment_μB_per_formula_unit": 0.0, "site_moments_μB": {"Co": [0.99, -0.99], "Rh": [0.07, -0.07]}, "with_spin_orbit": {"sizes_of_spin_moments_μB": {"Co": 0.96}}, "without_it_on_the_same_k_points": {"sizes_of_spin_moments_μB": {"Co": 0.96}}, "list_of_orders": [{"order": "the ground state's order (spins opposed in none of the Co–Co pairs at 3.80 Å and all at 4.68 Å)", "energy_meV_per_magnetic_atom": -22}, {"order": "spins opposed in half of the Co–Co pairs at 3.80 Å and half at 4.68 Å", "energy_meV_per_magnetic_atom": -14.3}, {"order": "spins opposed in half of the Co–Co pairs at 3.80 Å and 3/4 at 4.68 Å", "energy_meV_per_magnetic_atom": -3.9}, {"order": "parallel spins (0.6 μB on Co)", "energy_meV_per_magnetic_atom": 0}]}, "structure": {"cell": {"a": 3.807, "c": 7.661}, "sites": [["W", "4d", 0, 0.5, 0.25], ["Co", "2a", 0, 0, 0], ["Rh", "2b", 0, 0, 0.5]], "relaxed_in": "r²SCAN", "starting_structure": "a calculated one from the Alexandria database"}, "ground_state": {"method": "r²SCAN", "program": "dft", "energy_above_hull_meV_per_atom": 140}, "notes_on_the_results": {"notes": ["By their coarse meshes of k-points, the list's energies can be several meV off.", "Spins are parallel out to 3.81 Å, and opposed in all of the Co–Co pairs at 4.68 Å and in none at 5.38 Å. The spins form alternating (001) layers, 3.8 Å apart.", "This is the lowest state found from six collinear starts. The list's distances and energies, per Co, are from rougher runs with fewer k-points, on the structure relaxed from parallel spins. With the two compared states relaxed and with the full k-points, this state lies 22 meV per Co below parallel spins. The list leaves out the state without moments, which lies at +3.1."]}}